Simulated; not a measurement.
{"material": "amorphous Al₅₀La₃₀Y₁₃Ti₇ oxide", "family": "amorphous high-κ oxides", "design": {"base": "Al", "second": "Ti", "second_percent": 7, "third": "La", "third_percent": 30, "fourth": "Y", "fourth_percent": 13, "nitrogen": 0}, "nominal_atomic_percent": {"Al": 19.72, "La": 11.83, "O": 60.55, "Ti": 2.76, "Y": 5.13}, "method": "One cell of this glass, which learned potentials quenched from the melt and DFT then relaxed. One cell's values scatter about the glass's. Springs kept the hot anions from pairing. So fast a quench leaves more disorder than a real glass has, and the composition may really crystallise or unmix. VASP then calculated the cells in r²SCAN+rVV10 at one k-point, without spin. A cell counts as relaxed if no force is over 0.15 eV/Å. A learned potential proposes how the ions follow a strain or a field, and directions in which it slides are pinned. That can leave one cell's modulus a fifth too high. The moduli are Voigt's averages, an upper bound. Neighbours are counted within 1.32 times the cation's usual distance to its three nearest anions, and their means are over the cations. The mean bond length averages each kind of bond's median. The formation energy is from the elements' crystals and molecules, whose runs had their own cutoff and k-meshes, with no correction. The electrons' responses are plain r²SCAN's. The spectrum is of independent electrons on a finer mesh, with the empty bands raised by HSE06's shift. Tauc's line is fitted where α is 30,000 to 200,000 per cm, and no gap is given where it ends well below the cells' lowest transitions. The index is at 633 nm, from ε∞ in a finite field, with that spectrum's dispersion.", "check_against_measurements": {"summary": "Against measurements on dense films and bulk glasses of oxides and oxynitrides, this method's mean error, and its root-mean-square error in a change, were: density 1% low and 5% (45 cases); Young's modulus 18% low and 21% (29 cases); index 1% high and 3% (34 cases); dielectric constant κ 3% low and 37% (76 cases); Tauc gap 13% low and 23% (31 cases, and 1 with no value). Over amorphous materials of all sorts, they were 1% high and 2% for 50 bond lengths, and 1% high and 13% for 53 coordination numbers. No formation energy or thermal conductivity was compared.", "properties": {"density": {"bar": "met", "least_change_taken_as_resolved": "12%"}, "Young's modulus": {"bar": "missed, with an error in a change of 21% (23% among films), against a bar of 11% and 64% for predicting no change", "least_change_taken_as_resolved": "26%"}, "refractive index": {"bar": "missed, with an error in a change of 4.1% among films, against a bar of 3.5% and 19% for predicting no change", "least_change_taken_as_resolved": "7%"}, "dielectric constant κ": {"bar": "missed, with an error in a change of 37% (45% among films), against a bar of 15% and 90% for predicting no change", "least_change_taken_as_resolved": "57%"}, "Tauc gap": {"bar": "missed, with an error in a change of 23%, against a bar of 9% and 39% for predicting no change", "least_change_taken_as_resolved": "26%"}, "mean bond length": {"bar": "missed, with an error in a change of 2.7% among films, against a bar of 2% and 22% for predicting no change", "least_change_taken_as_resolved": "4%"}, "mean coordination number": {"bar": "missed, with an error in a change of 13% (15% among films), against a bar of 10% and 69% for predicting no change", "least_change_taken_as_resolved": "17%"}}}, "known_limit": "In the comparison with measurements, five of nine films with much La or Zr had a calculated κ of 1.6 to 1.8 times the measured one, though two of LaLuO₃ had a third too little. So a rise in κ that comes from adding either may not be real.", "atoms_in_the_cell": {"Al": 19, "La": 12, "O": 60, "Ti": 3, "Y": 5}, "density_g_per_cm3": 4.463, "youngs_modulus_gpa": 80.192, "mean_coordination": 5.205, "mean_bond_length_angstrom": 2.136, "formation_energy_ev_per_atom": -3.481, "static_dielectric_constant": 15.404, "refractive_index": 1.867, "tauc_gap_ev": 4.758, "bulk_modulus_gpa": 87.022, "shear_modulus_gpa": 29.78, "electronic_dielectric_constant": 3.397, "hse06_gap_between_levels_at_gamma_ev": 4.701, "failures": [], "structure_from_the_learned_potential": {"cubic_cell_side_angstrom": 11.159, "positions_angstrom": {"Al": [[8.931, 8.283, 0.121], [4.728, 8.381, 9.521], [10.613, 2.88, 1.905], [6.502, 6.15, 7.875], [10.625, 0.121, 8.191], [7.446, 0.542, 1.697], [3.232, 11.065, 3.494], [1.056, 0.44, 1.474], [5.662, 1.92, 3.981], [9.925, 3.928, 4.47], [1.936, 7.858, 7.511], [9.911, 0.35, 0.143], [8.604, 3.867, 7.351], [6.143, 3.695, 9.558], [6.698, 1.817, 6.68], [9.698, 9.663, 2.622], [6.199, 6.318, 10.92], [4.836, 5.815, 2.416], [0.498, 6.989, 10.102]], "La": [[7.621, 3.866, 1.871], [3.022, 4.582, 0.065], [4.548, 7.886, 5.324], [10.817, 3.372, 9.916], [4.439, 0.596, 0.423], [2.716, 8.391, 1.656], [9.212, 0.396, 5.26], [6.258, 8.77, 2.117], [7.482, 0.09, 9.369], [2.375, 3.293, 3.802], [9.722, 8.007, 7.724], [8.041, 6.518, 4.765]], "O": [[2.154, 10.698, 0.479], [6.515, 10.712, 0.598], [3.719, 4.482, 2.331], [10.133, 4.389, 7.999], [0.801, 3.958, 2.244], [4.496, 4.284, 9.354], [10.181, 7.007, 5.699], [3.092, 2.38, 10.942], [8.232, 2.13, 7.455], [6.593, 8.32, 4.334], [10.056, 1.02, 9.6], [3.822, 9.67, 6.511], [7.734, 7.105, 7.149], [0.809, 6.794, 8.385], [0.09, 1.699, 0.727], [3.123, 8.416, 8.694], [11.116, 0.817, 6.628], [8.165, 10.564, 2.829], [9.074, 9.964, 10.762], [4.203, 7.277, 3.163], [1.595, 3.629, 8.714], [4.142, 9.008, 11.032], [6.015, 1.96, 9.838], [9.934, 7.304, 10.227], [7.227, 4.573, 8.33], [3.006, 4.022, 6.126], [0.96, 10.537, 8.892], [7.022, 1.5, 4.996], [5.663, 6.859, 9.283], [1.404, 8.323, 10.756], [6.306, 1.763, 2.338], [0.836, 9.024, 6.783], [1.024, 7.202, 2.754], [5.449, 5.885, 6.448], [9.382, 5.149, 3.288], [6.552, 5.729, 2.745], [4.724, 6.394, 0.718], [4.103, 1.209, 4.239], [0.804, 5.533, 10.994], [2.269, 9.805, 4.276], [9.232, 10.337, 7.611], [5.277, 3.623, 4.422], [1.968, 0.993, 2.82], [7.298, 7.608, 0.191], [8.606, 1.395, 0.75], [10.313, 9.712, 4.26], [0.38, 3.997, 5.115], [8.602, 4.21, 5.632], [6.734, 4.639, 10.979], [6.2, 0.281, 7.262], [3.372, 0.957, 7.112], [3.626, 11.141, 9.401], [2.293, 6.889, 6.094], [9.389, 8.099, 1.849], [10.763, 10.597, 1.556], [5.427, 2.923, 7.15], [9.701, 3.996, 0.843], [4.283, 10.198, 2.415], [5.733, 9.583, 8.785], [9.799, 2.435, 3.441]], "Ti": [[4.772, 4.184, 6.052], [2.257, 9.852, 9.944], [4.579, 10.747, 7.723]], "Y": [[1.837, 10.888, 6.241], [0.651, 8.057, 4.723], [10.794, 5.902, 1.774], [1.028, 4.896, 6.971], [3.43, 2.443, 8.713]]}}, "structure_relaxed_by_dft": {"cubic_cell_side_angstrom": 11.152, "positions_angstrom": {"Al": [[8.93, 8.285, 0.112], [4.725, 8.379, 9.527], [10.595, 2.87, 1.889], [6.506, 6.144, 7.866], [10.616, 0.118, 8.19], [7.448, 0.551, 1.716], [3.24, 11.052, 3.477], [1.055, 0.448, 1.477], [5.638, 1.91, 3.984], [9.914, 3.925, 4.466], [1.961, 7.87, 7.498], [9.906, 0.361, 0.138], [8.594, 3.854, 7.346], [6.143, 3.693, 9.561], [6.665, 1.816, 6.682], [9.697, 9.661, 2.627], [6.201, 6.313, 10.905], [4.835, 5.813, 2.404], [0.504, 6.985, 10.089]], "La": [[7.621, 3.859, 1.883], [3.011, 4.578, 0.062], [4.555, 7.886, 5.313], [10.821, 3.381, 9.904], [4.459, 0.577, 0.405], [2.702, 8.396, 1.669], [9.167, 0.347, 5.277], [6.265, 8.765, 2.119], [7.472, 0.079, 9.348], [2.366, 3.289, 3.805], [9.755, 7.991, 7.708], [8.048, 6.518, 4.772]], "O": [[2.152, 10.692, 0.492], [6.54, 10.696, 0.609], [3.711, 4.485, 2.332], [10.121, 4.387, 7.989], [0.794, 3.946, 2.238], [4.499, 4.287, 9.36], [10.228, 6.958, 5.704], [3.106, 2.381, 10.948], [8.206, 2.12, 7.451], [6.615, 8.319, 4.347], [10.031, 1.032, 9.585], [3.796, 9.664, 6.491], [7.756, 7.088, 7.153], [0.828, 6.81, 8.373], [0.094, 1.698, 0.712], [3.13, 8.423, 8.693], [11.103, 0.808, 6.626], [8.168, 10.564, 2.848], [9.078, 9.966, 10.751], [4.219, 7.285, 3.148], [1.608, 3.65, 8.715], [4.138, 9.006, 11.039], [6.023, 1.957, 9.831], [9.935, 7.313, 10.205], [7.214, 4.561, 8.321], [2.994, 4.038, 6.109], [0.919, 10.507, 8.926], [6.995, 1.485, 5.0], [5.67, 6.865, 9.268], [1.412, 8.305, 10.763], [6.287, 1.762, 2.339], [0.86, 9.038, 6.766], [1.032, 7.186, 2.745], [5.46, 5.89, 6.435], [9.382, 5.162, 3.292], [6.549, 5.727, 2.747], [4.723, 6.384, 0.705], [4.085, 1.185, 4.27], [0.803, 5.531, 10.985], [2.281, 9.764, 4.222], [9.224, 10.32, 7.603], [5.252, 3.609, 4.421], [1.95, 0.985, 2.846], [7.298, 7.604, 0.186], [8.616, 1.406, 0.781], [10.31, 9.685, 4.269], [0.378, 3.981, 5.109], [8.588, 4.196, 5.626], [6.739, 4.635, 10.976], [6.169, 0.279, 7.256], [3.334, 0.952, 7.112], [3.595, 11.14, 9.395], [2.32, 6.898, 6.082], [9.384, 8.103, 1.843], [10.755, 10.6, 1.564], [5.388, 2.915, 7.147], [9.69, 4.005, 0.836], [4.308, 10.207, 2.407], [5.708, 9.606, 8.806], [9.757, 2.454, 3.418]], "Ti": [[4.76, 4.187, 6.048], [2.242, 9.847, 9.955], [4.546, 10.741, 7.716]], "Y": [[1.833, 10.9, 6.173], [0.681, 8.034, 4.716], [10.784, 5.9, 1.765], [1.012, 4.906, 6.958], [3.429, 2.444, 8.715]]}}, "run_times": ["melt and quench on the learned potential PET-MAD-S 1.6 (with VASP's single points, to correct its pressure), 6 runs (96 to 99 atoms): 6,142 to 7,224 s each on 4 vCPUs (AMD EPYC).", "r²SCAN+rVV10 relaxation in VASP, 6 runs (96 to 99 atoms): 430 to 1,306 s each on 16 vCPUs (AMD EPYC).", "r²SCAN response to a field in VASP, 4 runs (96 to 99 atoms): 1,350 to 2,498 s each on 16 vCPUs (AMD EPYC, Intel Xeon).", "r²SCAN+rVV10 force constants in VASP, 4 runs (96 to 99 atoms): 600 to 969 s each on 16 vCPUs (AMD EPYC).", "r²SCAN+rVV10 elastic constants in VASP, 6 runs (96 to 99 atoms): 941 to 1,394 s each on 16 vCPUs (AMD EPYC, Intel Xeon).", "HSE06 levels in VASP, 4 runs (96 to 99 atoms): 126 to 350 s each on 16 vCPUs (AMD EPYC, Intel Xeon).", "r²SCAN optical spectrum in VASP, 4 runs (96 to 99 atoms): 718 to 1,206 s each on 16 vCPUs (AMD EPYC, Intel Xeon).", "r²SCAN response to a field in VASP (again, by damped steps, as the Born charges had missed their sum rule) (96 atoms): 2,529 s on 16 vCPUs (AMD EPYC)."]}